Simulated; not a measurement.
{"title": "HCl breaking the Ge–Ge back bond of (*Ge)₃GeF, on Ge(111), with one H on each top Ge atom", "sort": "cleavage of a back bond", "process": "chemical etching, by neutral molecules or atoms in a vacuum, with no ions, light or solvent", "equation": "(*Ge)₃GeF + HCl(g) → (*Ge)₂GeClF + *GeH", "notation": "A star marks an atom that is bound to the rest of the solid, a dot a dangling bond, and (g) one molecule or atom in the gas.", "surface": "Ge(111), with one H on each top Ge atom. On the reacting Ge atom, F took the place of H.", "molecules": ["HCl, hydrogen chloride"], "series": [{"series": "A molecule breaks one of a surface atom's bonds (the proton's relay: none; the surface: Ge(111), with one H on each top Ge atom; the site: 1; the bond: to *Ge (a back bond); the atom's end groups: F; the atom's bonds to the solid: 3)", "what_changes": "the etchant", "here": "HCl"}, {"series": "A molecule breaks one of a surface atom's bonds (the etchant: HCl; the proton's relay: none; the surface: Ge(111), with one H on each top Ge atom; the site: 1; the bond: to *Ge (a back bond); the atom's bonds to the solid: 3)", "what_changes": "the atom's end groups", "here": "F"}, {"series": "A molecule breaks one of a surface atom's bonds (the etchant: HCl; the proton's relay: none; the atom's end groups: F; the atom's bonds to the solid: 3; the kind of bond: one to the solid)", "what_changes": "the surface and its site, and where an atom has unlike bonds the one that breaks", "here": "Ge(111), with one H on each top Ge atom; site 1; (*Ge)₃GeF; bond to *Ge (a back bond)"}, {"series": "A molecule breaks one of a surface atom's bonds (the etchant: HCl; the proton's relay: none; the surface: Ge(111), with one H on each top Ge atom; the site: 1; the atom's end groups at first: F; the kind of bond: one to the solid; the earlier steps' gas: HF)", "what_changes": "the number of earlier steps on that atom", "here": "0, (*Ge)₃GeF, bond to *Ge (a back bond)"}], "method": {"slab": "The slab was cut from the bulk crystal, with 3 bilayers and an H-capped back. The lowest bilayer and its H are held. For this record DFT relaxed all but the 27 held atoms of the slab's 72 (Ge₅₄H₁₇F), in a periodic cell of 12.00 by 12.00 Å at 120° (1.25 nm²) that is 27.5 Å high. The cell's sides and the held atoms' places were set beforehand, with our DFT code, another plane-wave PAW code.", "dft": "Plane-wave PAW DFT in VASP 6.6.1, with a cutoff of 500 eV, a 2×2 mesh of k-points shifted from Γ by 0.5 and 0.5 of a step, Gaussian smearing of 0.01 eV and a dipole correction. Each gas is one molecule in a box, at the same cutoff. The PAW datasets are VASP's Cl_h, F_GW_new, Ge_GW, Ge_d and H_GW, whose projectors are applied in real space on slabs. Of an element's two, the one with the d shell as valence is for its atoms in the bonds that the search named, those that leave, those bound to N, O or F before the step, and a gas's. Structures were converged on r²SCAN+rVV10's own forces, to 0.03 eV/Å unless a doubt says otherwise, by our optimiser, in which a learned potential only chooses the next point. Each energy is then a single point from a fresh start, with its total moment held at a whole number. Where a closed shell on a slab had orbitals that polarise easily, or a narrow gap, a start with opposed moments was tried too, and a triplet if that won, if the gap was narrow or, in r²SCAN+rVV10, if one atom had filled and empty levels close together. A molecule with a small gap was tried at other total moments. Other methods began from r²SCAN+rVV10's moments, and on a slab kept an open shell's total. The lowest state is given, and that search can miss a lower one. The values in HSE06-D3(BJ), rev-vdW-DF2 and RPBE are such single points on r²SCAN+rVV10's structures, and not those methods' own minima or saddles. RPBE has no dispersion term, so can put a state that dispersion binds, as it does a large adsorbed molecule, far too high. Short launches in RPBE start each run, seed its spins, and print the charges of r²SCAN+rVV10's orbitals, which they then hold still. Their energies and forces, of which VASP can warn, aren't used. HSE06's exact exchange is on VASP's coarser grid (PRECFOCK = Fast), which by an estimate puts about 1% of such cases off by 0.02 to 0.05 eV, or over 10% of a small value.", "search": "Paths were searched with the potential PET-MAD (PET-MAD-S 1.6, learned from r²SCAN without spin), with D3(BJ) added. From 3 choices of reacting atoms it relaxed 101 poses with the bonds half made, tried to climb from 7 of them to saddles, and drove the bonds from 10 other starts, and found 15 paths, repeats included. 3 of the lowest paths were then tried in DFT. The record gives one that runs downhill from the gas if there is one, and otherwise the lowest, preferring those without side reactions. Each saddle has a negative curvature in DFT, and was followed down on both sides. A lower path, or another reaction altogether, may exist. Any barrier between the gas and the path's start wasn't searched for in DFT. Beside those counts, a second search from 27 new starts, with another learned potential, offered DFT one further path. The path that is given came from it. The lowest product was also sought by a second search, from new starts.", "clusters": "A value “on a cluster” is the slab's in HSE06-D3(BJ), plus the named method's less HSE06-D3(BJ)'s on H16ClFGe7, which is cut from each structure around the reacting atoms, with H on its 13 cut bonds. A gas is its own cluster. Those runs are PySCF's, all-electron and scalar-relativistic (X2C), with density fitting and no counterpoise correction. The functionals are in x2c-TZVPPall with added diffuse functions, and the VV10 and rVV10 terms are evaluated on densities that were converged without them. Whatever the cluster leaves out, such as most of a molecule's binding by dispersion, stays the hybrid's. As a test of the cut, the change from r²SCAN+rVV10 to HSE06-D3(BJ) in the barrier differs by 0.04 eV between cluster and slab, or 2% of that value. In six steps of deposition, ωB97M-V's values on a cluster lay a mean 0.07 eV (6%) from its values on the whole slab in our DFT code, mostly binding more, and 0.19 eV (25%) for one adsorption.", "zero_point_terms": "They are harmonic, from the vibrations of 12 atoms at and around the reacting bonds, with all the others held. DFT's are from central differences of 0.03 Å, which soften the turning of an X–H, so that a free H₂'s or HF's reads up to about 200i cm⁻¹. "}, "known_errors": ["Where 17 saddles from the same search were set against experiments, mostly for small molecules on silicon and metals, r²SCAN+rVV10's energy from the gas was off by 0.38 eV on average (70% of their mean size), and too low in 16. Against seven measured activation energies of eliminations from silanes, halodisilanes and germanes in the gas, r²SCAN+rVV10 with zero-point terms was off by 0.18 eV on average (8%), and missed our mark on the changes between like reactions (0.28 eV off, or about 100% of their mean size). On those molecules ωB97M-V (7%) and CCSD(T) (5%) met our marks. The highest step of one atom's removal didn't predict the measured activation energies of eight whole etches of Si and SiO₂, and missed our mark. Three of those, all by halogens or their atoms, had a stage for which no path to a stable product was found, and the other five were off by 0.8 eV on average (about 80%). These checks, and any counts of repeated searches, are from calculations in our DFT code, another code. The quickest 26 of 28 steps that were searched afresh in both codes had the same sort of outcome, though in one a search found only a part of the path. Their r²SCAN+rVV10 barriers and other energies differed by a mean 0.018 eV (under 2%), and by at most 0.05 eV but for two reaction energies (0.13 and 0.28 eV), whose searches probably found different products. The other 2 weren't compared.", "In a random 44 steps with a whole barrier, a harder search from another seed moved that by a mean 0.04 eV (3%), and lowered no highest saddle by over 0.05 eV, but in two it found only a barrier 0.3 or 0.5 eV (5 or 48%) higher. Of eight with a partial or stray path, it lowered one by 1.05 eV (75% of those barriers' mean). Of 11 with no barrier, it gave a saddle in one. ", "Energies are electronic ones, extrapolated to no smearing, with no zero-point, thermal or entropy terms and no spin–orbit coupling. They hold for this slab and coverage, and the slab's size wasn't varied for this case."], "reacting_bonds": {"mechanism_searched": "The reacting Ge atom gains Cl, and the Ge atom from which it parts gains H.", "site_and_mechanism": "directly", "bonds_to_form": ["Ge46–Cl73", "Ge37–H74"], "bonds_to_break": ["Cl73–H74", "Ge46–Ge37"]}, "outcome": "One saddle was found on the path.", "values": [{"quantity": "barrier", "definition": "The energy of the saddle less that of the path's start.", "eV": {"r²SCAN+rVV10": 1.8, "HSE06-D3(BJ)": 1.99, "rev-vdW-DF2": 1.73, "RPBE": 2.06, "ωB97M-V on a cluster": 2.2}, "agreement": "The slab's 3 methods with dispersion span 0.26 eV, or 14% of r²SCAN+rVV10's value.", "zero_point_term_to_add_eV": {"r²SCAN+rVV10": -0.11}}, {"quantity": "saddle's energy from the gas", "definition": "The energy of the saddle less that of the reactants apart. It's negative where the saddle lies below the gas's level.", "eV": {"r²SCAN+rVV10": 1.47, "HSE06-D3(BJ)": 1.64, "rev-vdW-DF2": 1.42, "RPBE": 1.99, "ωB97M-V on a cluster": 1.89}, "agreement": "The slab's 3 methods with dispersion agree on the sign, and span 0.22 eV, or 15% of r²SCAN+rVV10's value. RPBE, without dispersion, has the same sign as r²SCAN+rVV10.", "zero_point_term_to_add_eV": {"r²SCAN+rVV10": -0.06}}, {"quantity": "reverse barrier", "definition": "The energy of the saddle less that of the path's end.", "eV": {"r²SCAN+rVV10": 1.36, "HSE06-D3(BJ)": 1.44, "rev-vdW-DF2": 1.21, "RPBE": 1.21, "ωB97M-V on a cluster": 1.72}, "agreement": "The slab's 3 methods with dispersion span 0.23 eV, or 17% of r²SCAN+rVV10's value.", "zero_point_term_to_add_eV": {"r²SCAN+rVV10": -0.11}}, {"quantity": "adsorption energy", "definition": "The energy of the path's start less that of the reactants apart. It's negative where the gas binds, before it reacts. Only places near the reacting sites were searched.", "eV": {"r²SCAN+rVV10": -0.32, "HSE06-D3(BJ)": -0.35, "rev-vdW-DF2": -0.31, "RPBE": -0.07, "ωB97M-V on a cluster": -0.31}, "agreement": "The slab's 3 methods with dispersion agree on the sign, and span 0.04 eV, or 12% of r²SCAN+rVV10's value. RPBE, without dispersion, has the same sign as r²SCAN+rVV10.", "zero_point_term_to_add_eV": {"r²SCAN+rVV10": 0.05}}, {"quantity": "reaction energy", "definition": "The energy of the path's end less that of the reactants apart. It's negative where the step releases energy. The product is the minimum in which this path ends, and may not be the lowest.", "eV": {"r²SCAN+rVV10": 0.12, "HSE06-D3(BJ)": 0.2, "rev-vdW-DF2": 0.2, "RPBE": 0.78, "ωB97M-V on a cluster": 0.17}, "agreement": "The slab's 3 methods with dispersion agree on the sign, and span 0.08 eV, or 67% of r²SCAN+rVV10's value. RPBE, without dispersion, has the same sign as r²SCAN+rVV10.", "zero_point_term_to_add_eV": {"r²SCAN+rVV10": 0.05}}], "rate_constants": {"about": "log₁₀ of rates in s⁻¹ over one saddle at one site, by harmonic transition-state theory. Each takes its method's energies, and r²SCAN+rVV10's quantum vibrations of the atoms that the zero-point terms cover, with those under 50 cm⁻¹ raised to that. The spread is that of the methods with dispersion. It isn't the whole error, since tunnelling, other paths, anharmonic motion and the other atoms' entropy are left out. None is given where a barrier is too low for the theory, or from a molecule that the method binds by under 3kT. They haven't been checked against measurements, and aren't rates of growth or etching.", "tables": [{"of": "From the gas over the saddle. It's for a free site and an ideal gas at 1 Torr, and holds while adsorbed molecules mostly desorb again. None is given where they would mostly fill the site.", "rates": [{"celsius": 25, "log10_per_second": {"r²SCAN+rVV10": -21.1, "HSE06-D3(BJ)": -23.8, "rev-vdW-DF2": -20.1, "RPBE": -29.7, "ωB97M-V on a cluster": -28.0}, "spread_in_decades": 7.9}, {"celsius": 250, "log10_per_second": {"r²SCAN+rVV10": -10.8, "HSE06-D3(BJ)": -12.3, "rev-vdW-DF2": -10.2, "RPBE": -15.7, "ωB97M-V on a cluster": -14.7}, "spread_in_decades": 4.5}, {"celsius": 600, "log10_per_second": {"r²SCAN+rVV10": -5.1, "HSE06-D3(BJ)": -6.1, "rev-vdW-DF2": -4.8, "RPBE": -8.1, "ωB97M-V on a cluster": -7.5}, "spread_in_decades": 2.7}]}, {"of": "From the path's start over the saddle. The molecule can desorb instead, so this doesn't rank gases by how readily they react.", "rates": [{"celsius": 25, "log10_per_second": {"r²SCAN+rVV10": -16.4, "HSE06-D3(BJ)": -19.6, "rev-vdW-DF2": -15.3, "RPBE": null, "ωB97M-V on a cluster": -23.2}, "spread_in_decades": 7.9}, {"celsius": 250, "log10_per_second": {"r²SCAN+rVV10": -4.1, "HSE06-D3(BJ)": -6.0, "rev-vdW-DF2": -3.5, "RPBE": null, "ωB97M-V on a cluster": -8.0}, "spread_in_decades": 4.5}, {"celsius": 600, "log10_per_second": {"r²SCAN+rVV10": 2.4, "HSE06-D3(BJ)": 1.3, "rev-vdW-DF2": 2.8, "RPBE": null, "ωB97M-V on a cluster": 0.1}, "spread_in_decades": 2.7}]}, {"of": "Backwards from the path's end over the saddle.", "rates": [{"celsius": 25, "log10_per_second": {"r²SCAN+rVV10": -8.3, "HSE06-D3(BJ)": -9.7, "rev-vdW-DF2": -5.8, "RPBE": -5.8, "ωB97M-V on a cluster": -14.4}, "spread_in_decades": 8.6}, {"celsius": 250, "log10_per_second": {"r²SCAN+rVV10": 1.0, "HSE06-D3(BJ)": 0.2, "rev-vdW-DF2": 2.4, "RPBE": 2.4, "ωB97M-V on a cluster": -2.5}, "spread_in_decades": 4.9}, {"celsius": 600, "log10_per_second": {"r²SCAN+rVV10": 6.0, "HSE06-D3(BJ)": 5.5, "rev-vdW-DF2": 6.9, "RPBE": 6.9, "ωB97M-V on a cluster": 3.9}, "spread_in_decades": 3.0}]}]}, "notes": ["A separate search over sites and conformers found no product of this equation alone that lies more than 0.05 eV below this path's."], "states": {"about": "All of these are r²SCAN+rVV10's, unless a key names another method. An atom's number is its place in the cell, and a bonded neighbour is any atom within about 1.3 times the sum of the covalent radii, which at a saddle can be a mere contact. Energies count from the surface before the step, with any arriving gas far away. An imaginary wavenumber is from DFT's curvature along a direction that the optimiser's model gave, so its size is roughly a lower limit. Stiff vibrations are the harmonic ones above 1300 cm⁻¹, of the atoms around the reacting bonds alone. A slab's gap and edges are those of the whole thin slab at its k-points, surface states and underside included, so they aren't the material's own. Those points omit Γ, so they can overstate even the slab's gap, and serve only to compare states. Where a molecule has no bound empty level, its LUMO is a state of its box. The dipole is the whole cell's, and is positive where its positive end is on top. Bader's charges are left out where their basins were doubtful, and on a slab with covalent bonds between like atoms, where their signs can mislead. Hirshfeld's are on another scale, and are usually several times smaller. ", "in_order": [{"state": "the surface before the step", "is": "a minimum", "lengths_Å": {"Ge46–Ge37": 2.44}, "stiff_vibrations_per_cm": [2075, 2079], "bonded_neighbours_Å": {"Ge37": "Ge52 2.43, Ge47 2.44, Ge46 2.44, Ge28 2.45", "Ge46": "F72 1.77, Ge40 2.44, Ge39 2.44, Ge37 2.44"}, "hirshfeld_charges_e": {"Ge37": 0.0, "Ge46": 0.17}, "gap_eV": {"r²SCAN+rVV10": 1.48, "HSE06-D3(BJ)": 1.82}, "band_edges_from_the_vacuum_eV": {"r²SCAN+rVV10": {"highest_filled": -4.99, "lowest_empty": -3.5}, "HSE06-D3(BJ)": {"highest_filled": -5.18, "lowest_empty": -3.36}}, "dipole_e_Å": -0.22}, {"state": "the arriving gas", "is": "a molecule of HCl", "lengths_Å": {"Cl73–H74": 1.28}, "stiff_vibrations_per_cm": [2979], "bonded_neighbours_Å": {"Cl73": "H74 1.28", "H74": "Cl73 1.28"}, "hirshfeld_charges_e": {"Cl73": -0.11, "H74": 0.11}, "homo_lumo_gap_eV": {"r²SCAN+rVV10": 7.79, "HSE06-D3(BJ)": 8.3}}, {"state": "the path's start", "is": "a minimum", "energy_eV": -0.32, "lengths_Å": {"Ge46–Cl73": 4.36, "Ge37–H74": 3.74, "Cl73–H74": 1.3, "Ge46–Ge37": 2.44}, "stiff_vibrations_per_cm": [2100, 2103, 2663], "bonded_neighbours_Å": {"Ge37": "Ge52 2.43, Ge47 2.44, Ge46 2.44, Ge28 2.45", "Ge46": "F72 1.81, Ge39 2.43, Ge40 2.44, Ge37 2.44", "Cl73": "H74 1.30", "H74": "Cl73 1.30"}, "hirshfeld_charges_e": {"Ge37": 0.0, "Ge46": 0.17, "Cl73": -0.13, "H74": 0.07}, "gap_eV": {"r²SCAN+rVV10": 1.48, "HSE06-D3(BJ)": 1.81}, "dipole_e_Å": -0.43}, {"state": "the saddle", "is": "a saddle", "energy_eV": 1.47, "lengths_Å": {"Ge46–Cl73": 2.54, "Ge37–H74": 1.81, "Cl73–H74": 1.55, "Ge46–Ge37": 2.92}, "angles_deg": {"H74–Cl73–Ge46": 54, "Ge37–Ge46–Cl73": 76, "Cl73–H74–Ge37": 174, "Ge46–Ge37–H74": 44}, "imaginary_wavenumber_per_cm": 651, "stiff_vibrations_per_cm": [2077, 2081], "bonded_neighbours_Å": {"Ge37": "H74 1.81, Ge47 2.44, Ge52 2.44, Ge28 2.45, Ge46 2.92", "Ge46": "F72 1.81, Ge40 2.43, Ge39 2.43, Ge37 2.92, Cl73 2.54", "Cl73": "H74 1.55, Ge46 2.54", "H74": "Cl73 1.55, Ge37 1.81"}, "hirshfeld_charges_e": {"Ge37": -0.02, "Ge46": 0.23, "Cl73": -0.07, "H74": -0.01}, "gap_eV": {"r²SCAN+rVV10": 1.28, "HSE06-D3(BJ)": 1.66}, "dipole_e_Å": -0.3}, {"state": "the path's end", "is": "a minimum", "energy_eV": 0.12, "lengths_Å": {"Ge46–Cl73": 2.18, "Ge37–H74": 1.55, "Cl73–H74": 2.82, "Ge46–Ge37": 3.47}, "stiff_vibrations_per_cm": [2009, 2095, 2098], "bonded_neighbours_Å": {"Ge37": "H74 1.55, Ge28 2.40, Ge47 2.41, Ge52 2.41", "Ge46": "F72 1.79, Cl73 2.18, Ge40 2.45, Ge39 2.45", "Cl73": "Ge46 2.18", "H74": "Ge37 1.55"}, "hirshfeld_charges_e": {"Ge37": 0.04, "Ge46": 0.25, "Cl73": -0.12, "H74": -0.09}, "gap_eV": {"r²SCAN+rVV10": 1.44, "HSE06-D3(BJ)": 1.8}, "dipole_e_Å": -0.32}]}, "structures": {"about": "Positions in Å of the reacting groups and the atoms that hold them, with the vacuum along +z. The minima and saddles are r²SCAN+rVV10's. The slab is periodic in its plane, so two bonded atoms may be printed a cell apart.", "the path's start": "Ge28 2.00 8.08 11.62; Ge37 1.97 8.10 14.08; Ge39 4.01 4.58 14.05; Ge40 6.04 8.10 14.06; Ge46 4.01 6.92 14.72; Ge47 2.01 10.41 14.86; Ge52 0.00 6.92 14.86; F72 4.07 6.88 16.52; Cl73 2.03 8.09 18.42; H74 2.93 7.55 17.65", "the saddle": "Ge28 2.04 8.06 11.63; Ge37 2.05 8.06 14.07; Ge39 3.98 4.50 14.06; Ge40 6.10 8.16 14.06; Ge46 4.43 6.68 15.03; Ge47 1.98 10.38 14.81; Ge52 0.00 6.96 14.81; F72 5.58 6.01 16.27; Cl73 3.22 7.38 17.15; H74 2.75 7.65 15.69", "the path's end": "Ge28 1.95 8.11 11.51; Ge37 1.92 8.13 13.91; Ge39 4.06 4.50 14.14; Ge40 6.13 8.09 14.15; Ge46 4.65 6.55 15.36; Ge47 2.06 10.36 14.83; Ge52 0.06 6.89 14.83; F72 5.84 5.86 16.49; Cl73 3.33 7.32 16.92; H74 3.25 7.36 14.10"}, "run_times": ["search for the step's paths with the learned potential PET-MAD and D3(BJ) (74 atoms): 502 s on 16 vCPUs (AMD EPYC).", "starts for a second search with the learned potential PET-MAD and D3(BJ) (74 atoms): 186 s on 8 vCPUs (AMD EPYC).", "searches for saddles and their ends with a learned potential, and not DFT (74 atoms): 34 s on one shared H100.", "single points on a second search's paths with the learned potential PET-MAD and D3(BJ) (74 atoms): 20 s on 4 vCPUs (Intel Xeon).", "search for the lowest product with the learned potential PET-MAD and D3(BJ) (74 atoms): 172 s on 16 vCPUs (AMD EPYC).", "first guesses at the step's saddles with the learned potential PET-MAD and D3(BJ) (74 atoms): 156 s on 16 vCPUs (AMD EPYC).", "relaxations with a learned potential, and not DFT (74 atoms): 33 s on one shared H100.", "checks of the proposed structures with the learned potential PET-MAD and D3(BJ) (74 atoms): 15 s on 8 vCPUs (AMD EPYC).", "single points of a molecule or a capped cluster in HSE06-D3(BJ), ωB97M-V, r²SCAN+rVV10, in a triple-zeta basis, in PySCF, 4 runs (23 to 25 atoms): 288 to 378 s each on 16 vCPUs (AMD EPYC, Intel Xeon).", "single points of a molecule or a capped cluster in HSE06-D3(BJ), ωB97M-V, r²SCAN+rVV10, in a triple-zeta basis, in PySCF (2 atoms): 6 s on 8 vCPUs (AMD EPYC)."]}